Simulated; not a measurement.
{"formula": "LaTaN3", "space_group": "Cm", "property": "spin–orbit splittings at the band edges", "method": {"name": "r²SCAN with spin–orbit coupling", "program": "dft", "known_error": "In our tests on 11 semiconductors with no atom heavier than tellurium, r²SCAN's split-off energies were typically 5% under the measured ones (in Carrier and Wei, arXiv:cond-mat/0403409), while its gaps are usually too narrow, and its spin splittings have had only one test against measurement (Sakano et al., arXiv:1205.3005)."}, "notes": ["The bands, and so the gap, were made self-consistent with spin–orbit coupling, with no atom moved.", "Coordinates of k are in the reciprocal axes of the conventional cell.", "The remaining notes are on the crystal's structure and ground state.", "The gap in r²SCAN is typically 20 to 30% too narrow, by our tests."], "values": {"r²SCAN_gap_without_the_coupling_eV": 1.75, "r²SCAN_gap_with_the_coupling_eV": 1.72, "valence_top_at": "near k = (0.04, 0, −0.5)", "conduction_bottom_at": "near k = (0.01, 0.03, 0.01)", "valence_spin_splitting_meV": 5, "valence_spin_splitting_coefficient_α_eV_Å": 0.1, "conduction_spin_splitting_meV": 32, "conduction_spin_splitting_coefficient_α_eV_Å": 0.37}, "structure": {"cell": {"a": 12.033, "b": 4.097, "c": 6.015, "beta": 113.26}, "sites": [["La", "2a", 0, 0, 0], ["La", "2a", 0.216, 0, 0.6355], ["Ta", "2a", 0.4575, 0, 0.4362], ["Ta", "2a", 0.749, 0, 0.1481], ["N", "2a", 0.2565, 0, 0.2246], ["N", "2a", 0.4321, 0, 0.7579], ["N", "2a", 0.5611, 0, 0.8002], ["N", "2a", 0.5904, 0, 0.3187], ["N", "2a", 0.7835, 0, 0.8726], ["N", "2a", 0.9282, 0, 0.3757]], "relaxed_in": "r²SCAN", "starting_structure": "a calculated one from the Alexandria database"}, "ground_state": {"method": "r²SCAN", "program": "dft", "energy_above_hull_meV_per_atom": 62, "magnetic_order": "none"}, "notes_on_the_results": {"notes": ["Without the coupling, neither edge is a threefold level that lies clear of the other bands, so no split-off energy is given.", "Spins at the valence edge: the band's two branches lie 4.6 meV apart. The edge lies 0.024 Å⁻¹ from the zone-boundary point k = (0, 0, 0.5), where time reversal makes them meet, and 1.0 meV higher than the band there. Near that point they part by 2αk, with a linear coefficient α of 0.10 eV Å roughly across [0 0 1] and next to nothing along it. The spins circle round the point at right angles to k, in Rashba's pattern. Their component along any one axis makes up at most 51% of their squared length, with each direction of k weighted by its splitting squared. Rashba's pattern makes up 89% of the spins' squared length, with the same weights.", "Spins at the conduction edge: the band's two branches lie 32 meV apart. The edge lies 0.044 Å⁻¹ from Γ, where time reversal makes them meet, and 7.3 meV lower than the band there. Near Γ they part by 2αk, with a linear coefficient α of 0.37 eV Å along [0 1 0], 0.06 along [0 0 1], and next to nothing at right angles to both. The spins keep mostly to one axis, roughly along [0 0 1]. Their component along it makes up 98% of their squared length, with each direction of k weighted by its splitting squared. Rashba's pattern makes up 64% of the spins' squared length, with the same weights."]}, "run_times": {"this_property": ["r²SCAN+SOC single point with band energies (10 atoms, 64 k-points, with a search for the band edges over many further k-points): 34 s on 16 vCPUs (AMD EPYC)."]}}